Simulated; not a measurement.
{"formula": "Ca4PS2", "space_group": "Cmcm", "property": "relaxed structure and formation energy", "method": {"name": "r²SCAN+rVV10", "program": "dft", "known_error": "On compounds with a large volume per atom in our tests, it missed measured formation enthalpies by 0.06 eV per atom and volumes by 1.7% on average. Its competing phases and elements may have used any of our builds. Put on one zero, their energies agreed within 0.13 meV per atom in nine of ten, but about one magnetic run in fifty ended in another state."}, "notes": ["A learned potential took the relaxation's first steps, and DFT finished it. No distortion of lower symmetry was looked for, except any that an order of spins or orbitals brings, so the crystal may be unstable against one.", "A label such as Ca1 counts that element's sites, in the structure's order.", "The formation energy is relative to fcc Ca, black P (measured enthalpies usually start from red P or else from white P, which lies higher) and orthorhombic S₈.", "Our list of phases has no other structure of this formula, so none was compared.", "Its gap is called direct or indirect in the zone of the magnetic cell, which is twice as large as the crystal's primitive cell and folds its bands.", "r²SCAN+rVV10 can choose the wrong magnetic order, or give one to a crystal that really has none."], "structure": {"cell": {"a": 4.02, "b": 13.038, "c": 13.349}, "sites": [["Ca", "4a", 0, 0, 0], ["Ca", "4c", 0, 0.4547, 0.25], ["Ca", "8f", 0, 0.274, 0.6276], ["P", "4c", 0, 0.1131, 0.25], ["S", "8f", 0, 0.3661, 0.0581]], "relaxed_in": "r²SCAN+rVV10", "before_relaxation": {"source": "a calculated one from the Alexandria database", "space_group": "Cmcm", "cell": {"a": 4.037, "b": 13.129, "c": 13.445}, "sites": [["Ca", "4a", 0, 0, 0], ["Ca", "4c", 0, 0.4568, 0.25], ["Ca", "8f", 0, 0.2744, 0.6268], ["P", "4c", 0, 0.114, 0.25], ["S", "8f", 0, 0.3664, 0.0589]]}}, "values": {"formation_energy_eV_per_atom": -1.825, "energy_above_hull_meV_per_atom": 83, "cohesive_energy_eV_per_atom": 4.48, "band_gap_eV": 0.42, "gap_is_direct": false, "least_direct_gap_eV": 0.5, "density_g_per_cm3": 2.42, "volume_Å3_per_atom": 24.99, "magnetic_order": "antiferromagnetic", "kind_of_order_is_decided_in_this_method": true, "net_moment_μB_per_formula_unit": 0.0, "dimensions_of_bonding": 3, "is_polar": false, "nearest_neighbours_Å": {"Ca–S": 2.75, "Ca–P": 2.88}, "neighbours": {"Ca1": "4 S at 2.77 Å and 2 P at 3.65 Å [CaS₄P₂ octahedron, uneven bonds]", "Ca2": "2 S at 2.81 Å and 2 P at 2.88 Å [CaS₂P₂, with angles of 88, 107 and 131°]", "Ca3": "3 S (1 at 2.75 and 2 at 2.87 Å) and 2 P at 2.98 Å [CaS₃P₂ square pyramid]", "P": "8 Ca (2 at 2.88, 4 at 2.98 and 2 at 3.65 Å)", "S": "6 Ca at 2.75 to 2.87 Å"}, "shortest_distances_of_other_pairs_Å": {"Ca–Ca": 3.27}, "lowest_mixture_of_other_formulas": [{"formula": "CaS", "space_group": "Fm-3m", "share_of_atoms": 0.571, "formation_energy_eV_per_atom": -2.485, "structure_is_from": "the Materials Project"}, {"formula": "Ca5P3", "space_group": "P6_3/mcm", "share_of_atoms": 0.381, "formation_energy_eV_per_atom": -1.28, "structure_is_by_analogy": true}, {"formula": "Ca", "share_of_atoms": 0.048}], "energy_above_that_mixture_meV_per_atom": 83}, "notes_on_the_results": {"notes": ["The hull is built from a list of measured and predicted phases of these elements, in the same method. Most of those were relaxed by a learned potential and then loosely by DFT, which in a few left the potential's cell as it was. Unlike the crystal, the competing phases and elements weren't searched for opposed orders of spins that no one atom holds, which could lower some of them.", "Through its 2 P and 4 S, Ca1 shares edges with 12 Ca, and corners with 10 Ca (Ca–S/P–Ca 132 to 177°). Through its 2 P and 2 S, Ca2 shares edges with 6 Ca, and corners with 12 Ca (Ca–S/P–Ca 88 to 178°). Through its 2 P and 3 S, Ca3 shares edges with 9 Ca, and corners with 11 Ca (Ca–S/P–Ca 88 to 178°).", "Each spin is spread over several atoms or lies between them. The spin density's absolute value adds up to 0.89 μB per formula unit, and the moments within atomic spheres, without their signs, to 0.20. The state that counts as parallel spins has a net moment of 1.00 μB per formula unit."]}, "run_times": {"relaxation_and_ground_state": ["The learned potential PET-MAD, first guess at the structure, which DFT may not use (14 atoms): 12 s on 4 vCPUs (Intel Xeon).", "r²SCAN+rVV10 single point, 2 runs (14 atoms): 19 s (24 k-points, spin-polarised) and 22 s (96 k-points, light settings) on 4 vCPUs (Intel Xeon).", "r²SCAN+rVV10 single point, 10 runs: from 10 s (14 atoms, 96 k-points, spin-polarised, light settings) to 31 s (14 atoms, 288 k-points, spin-polarised) on 16 vCPUs, summing to 3.1 min.", "r²SCAN+rVV10 relaxation, 3 runs (14 atoms): from 16 s (108 k-points, spin-polarised, 2 steps) to 22 s (80 k-points, spin-polarised, 5 steps) on 16 vCPUs (Intel Xeon), summing to 55 s.", "r²SCAN+rVV10 single point, 23 runs (spin-polarised): from 23 s (14 atoms, 54 k-points, light settings) to 3.8 min (28 atoms, 144 k-points) on 4 vCPUs (Intel Xeon), summing to 36 min.", "r²SCAN+rVV10 single point, 3 runs (28 atoms, spin-polarised): from 1.8 min (160 k-points) to 6.3 min (162 k-points) on 16 vCPUs (Intel Xeon), summing to 11 min.", "r²SCAN+rVV10 single point with band energies, 2 runs (28 atoms, 144 k-points, spin-polarised): 38 s (bands at 14 k-points) and 99 s (bands at 71 k-points) on 16 vCPUs (Intel Xeon).", "Together these used 7.0 vCPU-hours."]}}